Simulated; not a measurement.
{"formula": "ScCrTe4", "space_group": "Imma", "property": "electric field gradients and quadrupole couplings", "method": {"name": "r²SCAN+rVV10", "program": "dft", "known_error": "In our tests on 74 crystals, none a known magnet or with a U, 83 quadrupole couplings lay typically 10% from the measured ones, but small ones can be far off, and in four salts with nearly degenerate d orbitals Fe's Mössbauer splittings were mostly 1.6 to 3 times too large."}, "notes": ["The gradients are for atoms at rest. Vzz is the tensor's principal value of largest size. A coupling is the size of eQVzz/h, for the isotope's tabulated quadrupole moment Q (Stone, IAEA, INDC(NDS)-0833, 2021). A site's number counts its element's sites in the structure's order.", "Spin–orbit coupling is left out, which can move the gradients at and beside Te. In our tests it moved some heavy elements' by next to nothing, and Bi's in Bi₂Se₃ by over half.", "The gradients are those of the magnetic state, whose order, uneven filling of the orbitals or slight distortion can give a site a gradient or an asymmetry that the structure's symmetry forbids. Where it makes a site's atoms differ, the largest is given. An NQR line leaves out the hyperfine field of that order, which would split it.", "The remaining notes are on the crystal's structure and ground state.", "r²SCAN+rVV10 can give a metal moments that are too large, or that the real one lacks, and can choose the wrong order."], "caution": "Some of these results are doubtful; see the notes after them.", "values": {"sites": {"Sc": {"Vzz_1e21_V_per_m2": -1.77, "asymmetry": 0.86, "Vzz_axis": "at 49° to its shortest bond (to Te)", "isotope": "45Sc", "quadrupole_coupling_size_MHz": 9.43, "highest_NQR_line_MHz": 1.86}, "Cr": {"Vzz_1e21_V_per_m2": -1.28, "asymmetry": 0.57, "isotope": "53Cr", "quadrupole_coupling_size_MHz": 4.64, "highest_NQR_line_MHz": 2.44}, "Te1": {"Vzz_1e21_V_per_m2": -22.0, "asymmetry": 0.83}, "Te2": {"Vzz_1e21_V_per_m2": 23.3, "asymmetry": 0.8}}}, "structure": {"cell": {"a": 8.176, "b": 8.669, "c": 9.616}, "sites": [["Sc", "4a", 0, 0, 0], ["Cr", "4c", 0.25, 0.25, 0.25], ["Te", "8h", 0, 0.0458, 0.2935], ["Te", "8i", 0.2274, 0.25, 0.9655]], "relaxed_in": "r²SCAN+rVV10", "starting_structure": "a calculated one from the Alexandria database"}, "ground_state": {"method": "r²SCAN+rVV10", "program": "dft", "energy_above_hull_meV_per_atom": 124, "magnetic_order": "antiferromagnetic", "kind_of_order_is_decided_in_this_method": false}, "notes_on_the_results": {"notes": ["At Cr, Te1 and Te2, a coarser mesh of k-points may change the gradient by up to a quarter, or by 0.04 × 10²¹ V/m² where it is small.", "Where the asymmetry is near 1, Vzz's sign and axis say little.", "The remaining notes are on the crystal's structure and ground state.", "The magnetic order is undecided, since the lowest states are too close to rank with confidence."]}, "run_times": {"this_property": ["r²SCAN+rVV10 single point with electric field gradients, 2 runs (24 atoms, spin-polarised): 2.5 min (150 k-points) and 3.4 min (300 k-points) on 16 vCPUs (Intel Xeon)."]}}